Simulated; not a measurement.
{"series": "H2* → 2 H* on γ-TiAl(110)", "what_changes": "the layer that covers the face", "about": "These values are gathered from the members' own records, and the series may have further members that aren't given here. A pair of members is compared in the methods that have both. The methods disagree on it if two put it in opposite orders, each by more than any stated margin, and it's otherwise too close to tell if one is within that margin. Signs are counted likewise. A percentage is null where the mean size is within the margin. Agreement between methods doesn't show that they're right.", "quantities": [{"quantity": "the top above the free molecule, in eV", "methods_and_checks": ["Plane-wave PAW DFT. rev-vdW-DF2 made the structures and vibrations, from starts that learned potentials proposed, and r²SCAN+rVV10, optB88-vdW and RPBE are single points on those structures. optB88-vdW is close kin to rev-vdW-DF2, so their agreement shows little. RPBE has no dispersion, so it binds large fragments too weakly, to the slab and to each other. A star marks what is adsorbed. Energies are electronic, with no zero-point energy unless they say so. PET-MAD ran with D3 dispersion. A covered cell keeps its whole layer, and no barrier to getting through that is counted. Against 15 barriers of small molecules on Ru, Rh, Ir and NiAl, derived from measurements (three are those of functionals that match molecular beams, one of them RPBE), the mean absolute error was 0.41 eV (46% of the mean size) in rev-vdW-DF2, 0.50 (55%) in r²SCAN+rVV10, 0.35 (39%) in optB88-vdW and 0.16 (18%) in RPBE. On average rev-vdW-DF2 put the 7 from the gas 0.56 eV (77%) too low, the 5 splittings on the surface 0.29 eV (31%) too low and the 3 recombinations 0.28 eV (22%) too high. In rev-vdW-DF2, 29 differences between them of over 0.2 eV (0.87 on average) were 58% off, and 86% had the right sign. So rev-vdW-DF2 missed our pass mark (0.2 eV and 25%, with differences under 50% off and 85% right in sign). RPBE met it. Trends between faces are barely tested. No measured case had a halogen, a precursor or a large ligand, or was on Mo or a silicide. That check is of clean faces. Among spectators only two values were checked, water's binding among O on Ru and CO's barrier to burning among O on Rh (with 0.44 of a layer, against the measured 0.5), and the mean absolute error was 0.18 eV (20% of the mean size) in rev-vdW-DF2, 0.33 (37%) in r²SCAN+rVV10, 0.18 (21%) in optB88-vdW and 0.27 (30%) in RPBE. These are too few for a pass."], "members": [{"member": "none", "note": "The saddle's mode hardly changes the reacting H–H distance, so it's mainly another motion, such as a turn, a slide or an approach to the slab.", "rev-vdW-DF2": 0.5, "r²SCAN+rVV10": 0.51, "optB88-vdW": 0.51, "RPBE": 0.67}, {"member": "N(CH3)2*, 6 in the cell, or 4.4 a nm²", "note": "The saddle's mode hardly changes the reacting H–H distance, so it's mainly another motion, such as a turn, a slide or an approach to the slab.", "rev-vdW-DF2": 0.53, "r²SCAN+rVV10": 0.51, "optB88-vdW": 0.53, "RPBE": 0.89}, {"member": "I*, 10 in the cell, or 7.3 a nm²", "note": "The saddle's mode hardly changes the reacting H–H distance, so it's mainly another motion, such as a turn, a slide or an approach to the slab. Its own record lists doubts.", "rev-vdW-DF2": 0.77, "r²SCAN+rVV10": 0.76, "optB88-vdW": 0.83, "RPBE": 1.05}, {"member": "H*, 12 in the cell, or 8.8 a nm²", "rev-vdW-DF2": 0.8, "r²SCAN+rVV10": 0.79, "optB88-vdW": 0.82, "RPBE": 0.94}, {"member": "CH3*, 14 in the cell, or 10.2 a nm²", "note": "Its own record lists doubts. ", "rev-vdW-DF2": 1.19, "r²SCAN+rVV10": 1.13, "optB88-vdW": 1.24, "RPBE": 1.5}, {"member": "Cl*, 15 in the cell, or 11.0 a nm²", "note": "The saddle's mode hardly changes the reacting H–H distance, so it's mainly another motion, such as a turn, a slide or an approach to the slab. Its own record lists doubts. ", "rev-vdW-DF2": 0.65, "r²SCAN+rVV10": 0.61, "optB88-vdW": 0.67, "RPBE": 0.96}], "agreement": {"margin": 0.05, "all methods but RPBE": {"on_each_member's_sign": {"agree": 6, "disagree": 0}, "on_each_pair's_order": {"agree": 13, "disagree": 0, "too_close_to_tell": 2}}, "all methods": {"on_each_member's_sign": {"agree": 6, "disagree": 0}, "on_each_pair's_order": {"agree": 11, "disagree": 0, "too_close_to_tell": 4}}, "r²SCAN+rVV10 against rev-vdW-DF2": {"on_each_member's_sign": {"agree": 6, "disagree": 0}, "on_each_pair's_order": {"agree": 13, "disagree": 0, "too_close_to_tell": 2}, "mean_difference": -0.0217, "mean_absolute_difference_as_percent_of_the_mean_size": 3.4, "mean_absolute_difference_in_changes_between_members_as_percent_of_their_mean_size": 10.3}, "optB88-vdW against rev-vdW-DF2": {"on_each_member's_sign": {"agree": 6, "disagree": 0}, "on_each_pair's_order": {"agree": 13, "disagree": 0, "too_close_to_tell": 2}, "mean_difference": 0.0267, "mean_absolute_difference_as_percent_of_the_mean_size": 3.6, "mean_absolute_difference_in_changes_between_members_as_percent_of_their_mean_size": 9.6}, "RPBE against rev-vdW-DF2": {"on_each_member's_sign": {"agree": 6, "disagree": 0}, "on_each_pair's_order": {"agree": 11, "disagree": 0, "too_close_to_tell": 4}, "mean_difference": 0.262, "mean_absolute_difference_as_percent_of_the_mean_size": 35.4, "mean_absolute_difference_in_changes_between_members_as_percent_of_their_mean_size": 35.4}}}]}